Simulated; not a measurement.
{"formula": "Gd3Ru2Ge3", "space_group": "Cmcm", "property": "electric field gradients and quadrupole couplings", "method": {"name": "r²SCAN", "program": "dft", "known_error": "In our tests on 74 crystals, none a known magnet or with a U, 83 quadrupole couplings lay typically 10% from the measured ones, but small ones can be far off, and in four salts with nearly degenerate d orbitals Fe's Mössbauer splittings were mostly 1.6 to 3 times too large."}, "notes": ["The gradients are for atoms at rest. Vzz is the tensor's principal value of largest size. A coupling is the size of eQVzz/h, for the isotope's tabulated quadrupole moment Q (Stone, IAEA, INDC(NDS)-0833, 2021). A site's number counts its element's sites in the structure's order.", "Spin–orbit coupling is left out, which can move the gradients at and beside Gd. In our tests it moved some heavy elements' by next to nothing, and Bi's in Bi₂Se₃ by over half.", "The gradient at Gd1 and Gd2 is less sure than the known error says: in our tests on three metals, Gd's was 0.4 to 1.6 times the measured one.", "The gradients are those of the magnetic state, whose order, uneven filling of the orbitals or slight distortion can give a site a gradient or an asymmetry that the structure's symmetry forbids. Where it makes a site's atoms differ, the largest is given. An NQR line leaves out the hyperfine field of that order, which would split it.", "The remaining notes are on the crystal's structure and ground state.", "r²SCAN can choose the wrong magnetic order in a metal."], "caution": "Some of these results are doubtful; see the notes after them.", "values": {"sites": {"Gd1": {"Vzz_1e21_V_per_m2": 11.7, "asymmetry": 0.94, "Vzz_axis": "along b", "isotope": "155Gd", "quadrupole_coupling_size_MHz": 359, "highest_NQR_line_MHz": 205}, "Gd2": {"Vzz_1e21_V_per_m2": -7.13, "asymmetry": 0.28, "Vzz_axis": "at 79° to its shortest bond (to Ge)", "isotope": "155Gd", "quadrupole_coupling_size_MHz": 219, "highest_NQR_line_MHz": 111}, "Ru": {"Vzz_1e21_V_per_m2": -5.23, "asymmetry": 0.47, "isotope": "101Ru", "quadrupole_coupling_size_MHz": 58.2, "highest_NQR_line_MHz": 16.8}, "Ge1": {"Vzz_1e21_V_per_m2": -3.58, "asymmetry": 0.52, "isotope": "73Ge", "quadrupole_coupling_size_MHz": 17.0, "highest_NQR_line_MHz": 2.77}, "Ge2": {"Vzz_1e21_V_per_m2": 8.35, "asymmetry": 0.81, "isotope": "73Ge", "quadrupole_coupling_size_MHz": 39.6, "highest_NQR_line_MHz": 6.23}}}, "structure": {"cell": {"a": 4.257, "b": 10.973, "c": 14.056}, "sites": [["Gd", "4c", 0, 0.1414, 0.25], ["Gd", "8f", 0, 0.4205, 0.1136], ["Ru", "8f", 0, 0.2848, 0.5811], ["Ge", "4c", 0, 0.8294, 0.25], ["Ge", "8f", 0, 0.1193, 0.0404]], "relaxed_in": "r²SCAN", "starting_structure": "a calculated one from the Open Quantum Materials Database"}, "ground_state": {"method": "r²SCAN", "program": "dft", "energy_above_hull_meV_per_atom": 14, "magnetic_order": "antiferromagnetic", "kind_of_order_is_decided_in_this_method": false}, "notes_on_the_results": {"notes": ["At Ru, Ge1 and Ge2, a coarser mesh of k-points may change the gradient by up to a quarter, or by 0.04 × 10²¹ V/m² where it is small.", "Where the asymmetry is near 1, Vzz's sign and axis say little.", "The remaining notes are on the crystal's structure and ground state.", "The magnetic order is undecided, since the lowest states are too close to rank with confidence."]}, "run_times": {"this_property": ["r²SCAN single point with electric field gradients (32 atoms, 162 k-points, spin-polarised): 13 min on 16 vCPUs (AMD EPYC).", "r²SCAN single point with electric field gradients (32 atoms, 84 k-points, spin-polarised): 23 min on 32 vCPUs (Intel Xeon).", "Together these used 16 vCPU-hours."]}}